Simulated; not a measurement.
{"formula": "Tb2Co2Al", "space_group": "Immm", "property": "orbital make-up of the electronic states", "method": {"name": "r²SCAN, with Löwdin's projections of the states", "program": "our DFT code", "known_error": "In our tests on 61 crystals, our DFT code and VASP agreed within 0.05 eV on a centre and 1 point on a share nine times in ten, but another choice of orbitals often changes a share by 10 to 60% of itself, and typically moves a centre by 0.1 eV, or by 0.3 for an early metal's d and 0.7 for a metal's p."}, "notes": ["Our DFT code projects the states on free atoms' orbitals, made orthogonal by Löwdin's method, and our own script averages over energy, so counts and shares are approximate.", "A shell's centre is the mean energy of the middle 80% of its filled states, over all its element's atoms, and its marks are the means around their 10% and 90% points. Its count includes its share of the bonds, so a formally empty shell has one too.", "Energies are from the Fermi level, and states are counted down to −12 eV, or −17 for Tb 5d and Al 3p. A shell may have gaps between its marks, so its centre is a mean and needn't be a level. Weight in a distant band can pull a mark far out, and the centre too.", "Densities of states are of both spins, and are converged to about 5%, except beside narrow peaks and in dips. Those at the Fermi level are averaged over about 0.1 eV, so beside a steep edge they take in its tail.", "The rest of the states lies in shells that aren't named, such as most elements' outer s, or in no orbital, as between the atoms. Most metals' empty p shells aren't projected on, so their neighbours' counts and shares take in part of that weight.", "The d shell of Tb is wide enough to take in part of the neighbours' states, so its weight in the filled states and at the Fermi level can be too high.", "The remaining notes are on the crystal's structure and ground state.", "Tb is calculated as trivalent, with its 4f electrons held in the core, so their moment and levels are left out. Its PAW file is pslibrary's, regenerated with an added f projector that was set by agreement with VASP.", "r²SCAN puts the magnetic metals Cr, Fe and Co too low in energy beside many of their compounds, so one that has been made can seem unstable, most of all where that element is among its competing phases.", "r²SCAN can give a metal moments that are too large, or that the real one lacks, and can choose the wrong order."], "caution": "The crystal's structure or ground state is in some doubt; see the notes after the results.", "values": {"filled_shells": {"Tb 5d": {"electrons_per_atom": 2.3, "centre_eV": -2.11, "lower_mark_eV": -4.6, "upper_mark_eV": -0.4}, "Co 3d": {"electrons_per_atom": 7.9, "centre_eV": -1.92, "lower_mark_eV": -3.2, "upper_mark_eV": -0.7}, "Al 3p": {"electrons_per_atom": 2.4, "centre_eV": -2.46, "lower_mark_eV": -4.5, "upper_mark_eV": -0.5}}, "states_at_the_fermi_level_per_eV_per_atom": 0.7, "mean_states_per_eV_per_atom_in_ranges_from_the_fermi_level": {"−1.5 to 0 eV": 1.05, "−0.3 to 0 eV": 0.77, "0 to 0.3 eV": 0.68, "0 to 1.5 eV": 0.91}, "shares_at_the_fermi_level_percent": {"Co 3d": 41, "Tb 5d": 32, "Al 3p": 16, "the rest": 10}, "states_at_the_fermi_level_per_eV_per_atom_of_its_element": {"Tb 5d": 0.56, "Co 3d": 0.73, "Al 3p": 0.57}}, "structure": {"cell": {"a": 4.12, "b": 5.332, "c": 8.542}, "sites": [["Tb", "4i", 0, 0, 0.2951], ["Co", "4g", 0, 0.2876, 0], ["Al", "2b", 0, 0.5, 0.5]], "relaxed_in": "r²SCAN", "starting_structure": "a calculated one from the Materials Project"}, "ground_state": {"method": "r²SCAN", "program": "our DFT code", "energy_above_hull_meV_per_atom": 12, "magnetic_order_without_4f_moments": "antiferromagnetic"}, "notes_on_the_results": {"notes": ["Within 1.5 eV of the Fermi level the density of states, per eV and atom and averaged over about 0.1 eV, is highest (1.98) at the lower end of that range. Within 1.5 eV of the Fermi level it is lowest (0.66) at +0.20 eV.", "The remaining notes are on the crystal's structure and ground state.", "In its magnetic order, a distortion strains the crystal by up to 0.4% and shifts atoms by up to 0.02 Å, which is averaged out in the structure that is given."]}, "run_times": {"this_property": ["Our DFT code, r²SCAN single point with density of states (10 atoms, 294 k-points, 1,690-point k-mesh for the density of states, spin-polarised): 46 s on 16 vCPUs (AMD EPYC)."]}}